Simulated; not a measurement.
{"formula": "K2Hf(OH)6", "space_group": "R-3", "property": "Bader charges", "method": {"name": "r²SCAN+rVV10, with Bader's analysis of the density", "program": "our DFT code", "known_error": "In our tests on over 100 crystals, our DFT code's and VASP's mean charges of an element differed by 0.01 e in the median, and by about 0.3 e at most, in perchlorates, where our DFT code's match a calculation with all the electrons."}, "notes": ["A Bader charge is not an oxidation state: in a salt it's usually smaller, and in an alloy it also counts how the atoms share the space.", "Our own script averages the atoms' charges, and gives any maximum of the density on a bond between two like atoms of a non-metal or metalloid to those atoms.", "The values leave out spin–orbit coupling.", "The remaining notes are on the crystal's structure and ground state.", "The gap in r²SCAN+rVV10 is typically 20 to 30% too narrow, by our tests."], "caution": "The crystal's structure or ground state is in some doubt; see the notes after the results.", "values": {"mean_charges_e": {"K": 0.86, "Hf": 2.79, "O": -1.37, "H": 0.61}, "mean_basin_volumes_Å3": {"K": 19.3, "Hf": 9.9, "O": 16.4, "H": 1.6}}, "structure": {"cell": {"a": 6.822, "c": 11.673}, "sites": [["K", "6c", 0, 0, 0.3038], ["Hf", "3a", 0, 0, 0], ["O", "18f", 0.1167, 0.2857, 0.1026], ["H", "18f", 0.0444, 0.3519, 0.1496]], "relaxed_in": "r²SCAN+rVV10", "starting_structure": "a calculated one from the Open Quantum Materials Database"}, "ground_state": {"method": "r²SCAN+rVV10", "program": "our DFT code", "energy_above_hull_meV_per_atom": 6, "magnetic_order": "none"}, "notes_on_the_results": {"notes": ["The remaining notes are on the crystal's structure and ground state.", "The crystal's relaxation moved far from the starting structure.", "The crystal's strongest bonds, judged by their lengths, formed layers before its relaxation, and now form a three-dimensional network."]}, "run_times": {"this_property": ["Our DFT code, r²SCAN+rVV10 single point with Bader charges (15 atoms, 7×7×7 k-mesh): 7 s on 16 vCPUs (Intel Xeon)."]}}